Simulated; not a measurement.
{"step": "AlH(N(CH3)3)* → Al(N(CH3)3)* + H*", "face": "η₂-CuAl(001)", "about": "Part of a network of reactions for the thermal atomic layer deposition of CuAl on itself. The slab was cut from the crystal at rev-vdW-DF2's lattice (a = 12.064, b = 4.085, c = 6.914 Å), and is 11.3 Å thick, with its lowest 70% of atoms held and Al and Cu outermost. That cell is monoclinic, with β = 124.9°. In rev-vdW-DF2 it had the lowest surface energy of 43 endings of 6 low-index faces that aren't polar, each in its smallest cell, at chemical potentials midway between those of the film's equilibria with its two neighbouring solids. In rev-vdW-DF2's tests of this slab with Cl, CO and an adatom, a finer k-mesh than the energies' moved an energy of adsorption by up to 0.02 eV (1.6%), a wider cell (where the site was the same) by 0.01 eV (1.1%), and more held layers by 0.05 eV (3.6%), where the percentages are of those energies' mean size. The film is taken to be this form of the crystal, though it may grow in another, or be amorphous.", "method": "Plane-wave PAW DFT in our DFT code. rev-vdW-DF2 made the structures and vibrations, from starts that learned potentials proposed, and r²SCAN+rVV10, optB88-vdW and RPBE are single points on those structures. optB88-vdW is close kin to rev-vdW-DF2, so their agreement shows little, and RPBE has no dispersion, so it binds large fragments too weakly. A star marks what is adsorbed. Each fragment is alone in its cell on a clean face, where a film that grows is crowded and rough. Energies are electronic, with no zero-point energy unless they say so. The slab is Al60Cu55, with its lowest 80 atoms held, in a cell of 1.23 nm² by 30 Å, with a dipole correction. Its k-mesh is 2×2 shifted for structures and 3×3 shifted for energies, which are extrapolated from a Gaussian smearing of 0.2 eV. Each energy had a search for lower electronic states. rev-vdW-DF2's also tested for a magnet, and the other methods have spin only where it found one. Wavenumbers are with the slab held still, so by the reduced mass the stretch of a bond to one of its atoms is too low, by up to about half where that atom is much the lighter. Reactants and products are each at their lowest found, and apart, from runs that aren't among those timed here. Atoms count as bonded within 1.22 times the sum of their covalent radii plus 0.1 Å, and hollows of different stacking aren't told apart.", "search": "The learned potential PET-MAD began 18 scans and 40 guesses with the bonds half made, and refined the lowest, which it also tried at 24 other places. Another learned potential climbed from 32 copies of the lowest tops. DFT tried 4 of the lowest paths, and a lower one may exist. Moves between sites and conformers are taken to be faster than the step. One calculator jumped between all these structures, which is the likely cause of any warning on its trajectory's energy.", "known_errors": ["Against 15 barriers of small molecules on Ru, Rh, Ir and NiAl, derived from measurements (three are those of functionals that match molecular beams, one of them RPBE), the mean absolute error was 0.41 eV (46% of the mean size) in rev-vdW-DF2, 0.50 (55%) in r²SCAN+rVV10, 0.35 (39%) in optB88-vdW and 0.16 (18%) in RPBE. On average rev-vdW-DF2 put the 7 from the gas 0.56 eV (77%) too low, the 5 splittings on the surface 0.29 eV (31%) too low and the 3 recombinations 0.28 eV (22%) too high. In rev-vdW-DF2, 29 differences between them of over 0.2 eV (0.87 on average) were 58% off, and 86% had the right sign. So rev-vdW-DF2 missed our pass mark (0.2 eV and 25%, with differences under 50% off and 85% right in sign). RPBE met it. Trends between faces are barely tested. No measured case had a halogen, a precursor or a large ligand, or was on Mo or a silicide.", "In all 26 whole reactions that were checked against tabulated enthalpies (of metal halides, carbonyls and RuO₄), all four methods put the way from the gaseous precursor to the film too far uphill, by a mean 1.6 to 1.9 eV a molecule (47% to 57% of the mean size). Their spread doesn't show this error, and how it's shared among the steps is unknown.", "A random 162 steps were searched again on PET-MAD alone, about three times as hard and from another seed. In rev-vdW-DF2 its top was over 0.1 eV lower (about 14% of a typical barrier) in 24, and that much higher in 11. Only 10 of the lower ones were converged saddles that lead to the products, and those were at most 0.5 eV lower.", "As a test of the program alone, VASP made r²SCAN+rVV10 single points on the same structures for 1099 steps of smaller fragments without spin. Its barriers differed from our DFT code's by a mean 0.004 eV (0.6% of their mean size), and by at most 0.03."], "outcome": "The top is a saddle that was converged on DFT's forces, with a negative curvature along its mode. DFT relaxations from its two sides gave the structures before and after it. Those could stop at 0.05 eV/Å, so either may be a shelf and no true minimum.", "top_above_the_reactants_eV": {"rev-vdW-DF2": 0.65, "r²SCAN+rVV10": 0.78, "optB88-vdW": 0.67, "RPBE": 0.62, "range": "0.16 eV, 24% of their mean size (0.13 eV without RPBE)"}, "reaction_energy_eV": {"rev-vdW-DF2": 0.18, "r²SCAN+rVV10": 0.34, "optB88-vdW": 0.12, "RPBE": 0.1, "range": "0.24 eV, 130% of their mean size (0.22 eV without RPBE)", "signs": "agree"}, "rates": {"about": "By transition-state theory, at kT/h over the highest in free energy of the top and the two sides, with no tunnelling, diffusion or count of equivalent paths. Where two fragments meet, a constant is per site, and is to be multiplied by both coverages. The adsorbate's atoms vibrate harmonically on a rigid slab, with imaginary modes and those under 50 cm⁻¹ raised to that, which understates the entropy of what is loosely bound.", "°C": [200, 300, 400], "forward": {"rev-vdW-DF2_zero_point_change_to_the_top_eV": -0.07, "rev-vdW-DF2_prefactor_over_the_top_at_300_°C_per_s": "1.1e+13", "log10_rate_constant_per_s": {"rev-vdW-DF2": [6.8, 7.9, 8.7], "r²SCAN+rVV10": [5.4, 6.8, 7.8], "optB88-vdW": [6.5, 7.7, 8.6], "RPBE": [7.1, 8.2, 8.9], "range": [1.7, 1.4, 1.1], "range_without_RPBE": [1.4, 1.1, 0.9]}}, "backward": {"rev-vdW-DF2_zero_point_change_to_the_top_eV": -0.04, "rev-vdW-DF2_prefactor_over_the_top_at_300_°C_per_s": "6.6e+12", "log10_rate_constant_per_s": {"rev-vdW-DF2": [8.1, 9.0, 9.6], "r²SCAN+rVV10": [8.5, 9.3, 9.8], "optB88-vdW": [7.3, 8.3, 9.0], "RPBE": [7.6, 8.5, 9.2], "range": [1.2, 1.0, 0.8], "range_without_RPBE": [1.2, 1.0, 0.8]}}}, "in_rev-vdW-DF2": {"apart": {"AlH(N(CH3)3)*": "Al to 3 Al and 2 Cu; H to 1 Al", "Al(N(CH3)3)*": "Al to 3 Al and 2 Cu", "H*": "H to 1 Al"}, "along_the_path": {"before": {"eV_against_the_top_on_the_structures_mesh": -0.12, "parting_Al1–H15_Å": 1.88, "bonded": "Al to 3 Al and 2 Cu; H to 1 Cu"}, "top": {"eV_against_the_top_on_the_structures_mesh": 0.0, "parting_Al1–H15_Å": 2.64, "bonded": "Al to 3 Al and 2 Cu; H to 1 Cu"}, "after": {"eV_against_the_top_on_the_structures_mesh": -0.1, "parting_Al1–H15_Å": 3.24, "bonded": "Al to 3 Al and 2 Cu; H to 1 Al and 1 Cu"}}, "at_the_top": {"bonds_to_the_slab_Å": {"Al1–Cu(s)": [2.56, 2.86], "Al1–Al(s)": [2.61, 2.61, 2.64], "H15–Cu(s)": [1.56]}, "own_bonds_Å": {"Al1–N6": 2.11, "C2–N6": 1.48, "N6–C7": 1.48, "N6–C11": 1.48}, "bader_charge_e": 0.3, "bader_charges_e": {"Al1": 0.67, "C2": 0.28, "N6": -1.13, "C7": 0.29, "C11": 0.29}, "work_function_eV": {"clean": 4.09, "with_it": 2.9}, "d_band_centre_of_the_bonded_atoms_when_clean_eV": -3.59, "largest_move_of_a_slab_atom_Å": 0.48, "wavenumbers_cm-1": "285i 34 50 63 119 159 179 235 243 260 286 287 323 355 409 415 480 796 982 985 1034 1077 1079 1207 1229 1230 1386 1387 1418 1426 1429 1431 1445 1450 1460 1614 2916 2919 2925 3006 3007 3010 3039 3040 3042", "structure_Å": "Al1 0.00 0.00 1.53; C2 0.22 -1.85 3.87; H3 1.21 -2.08 3.46; H4 -0.52 -2.49 3.37; H5 0.21 -2.04 4.96; N6 -0.11 -0.43 3.59; C7 0.88 0.44 4.26; H8 0.65 1.49 4.04; H9 1.88 0.21 3.87; H10 0.86 0.28 5.35; C11 -1.47 -0.12 4.09; H12 -1.71 0.92 3.87; H13 -2.20 -0.77 3.57; H14 -1.53 -0.30 5.18; H15 -1.69 -2.03 1.52; Cu(s) -0.02 -0.01 -1.32; Al(s) 1.17 1.98 0.24; Cu(s) -1.08 -1.83 0.10; Al(s) -2.14 0.58 0.15; Al(s) 1.49 -1.63 0.14"}}, "run_times": ["a search for a fragment's poses with the learned potential PET-MAD (130 atoms): 691 s on 16 vCPUs (Intel Xeon).", "a search for a step's saddles with the learned potential PET-MAD (130 atoms): 2,168 s on 16 vCPUs (Intel Xeon).", "rev-vdW-DF2 search for a saddle and its ends in our DFT code, with the learned potential PET-MAD choosing the steps, 2 runs (130 atoms): 486 to 1,410 s each on 16 vCPUs (AMD EPYC).", "rev-vdW-DF2 relaxation of a slab in our DFT code (115 atoms): 109 s on 16 vCPUs (Intel Xeon).", "rev-vdW-DF2 single point on a slab in our DFT code, with a search for lower electronic states, 3 runs (115 to 130 atoms): 36 to 521 s each on 16 vCPUs (AMD EPYC).", "r²SCAN+rVV10 single point on a slab in our DFT code, with a search for lower electronic states, 2 runs (115 to 130 atoms): 208 to 228 s each on 16 vCPUs (AMD EPYC).", "optB88-vdW single point on a slab in our DFT code, with a search for lower electronic states, 2 runs (115 to 130 atoms): 135 to 155 s each on 16 vCPUs (Intel Xeon).", "RPBE single point on a slab in our DFT code, with a search for lower electronic states, 2 runs (115 to 130 atoms): 85 to 161 s each on 16 vCPUs (AMD EPYC, Intel Xeon).", "searches for saddles and their ends with a learned potential, and not DFT (130 atoms): 21 s on one shared H100.", "rev-vdW-DF2 force constants of an adsorbate by finite differences in our DFT code, 3 runs (130 atoms): 992 to 2,365 s each on 16 vCPUs (Intel Xeon)."]}